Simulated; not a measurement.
{"what": "Modifying a surface, as before an etch: H replaced by Br, on Si(110), with one H on each top Si atom", "coverage": "3 exchanges in the cell, which is 2.4 per nm², or 1/2 for each (1×1) cell of the unreconstructed face", "series": "The coverage changes, through 1, 3, 6, 9 and 12 in the cell.", "method": "Plane-wave PAW DFT in our DFT code, with a smooth cutoff centred on 570 eV, a Γ-centred 3×3 mesh, a dipole correction, and Gaussian smearing of 0.02 eV, extrapolated to zero. Slabs and gases were relaxed in r²SCAN+rVV10. RPBE, rev-vdW-DF2 and HSE06 are single points on the r²SCAN+rVV10 structures and lattice, and of those only rev-vdW-DF2 has dispersion. The cell keeps the untreated lattice, so a modified layer can be strained. Energies have no zero-point, thermal or spin–orbit terms, and none is a barrier. Each slab's energy had a search for lower electronic states, spin-polarised ones included (a lighter one in HSE06). Each gas is the lowest of a few shapes, in each functional's own lowest spin, which needn't be the measured ground state.", "starting_surface": "H₂₄Si₆₀, over 125.4 Å². The slab was cut from the bulk crystal, with 5 atomic layers and an H-capped back. The lowest layer and its H are held.", "search": "Basin hopping with short anneals, on the learned potentials PET-MAD-XS and PET-MAD-S (1.6), which have no spin, tried 5,917 structures, with the added atoms on the surface, in its bonds and beneath it. The lowest structures on like materials and with other added elements were also tried here, first on a learned potential. The surface's own atoms could move, but none was added or lost beyond the exchange, which fixes only the net composition. A structure didn't count if a molecule had come off (but for a hydride that hydrogen bonds hold), if two like added atoms had bonded, if one lay among the held atoms, or if it stood over 6 Å above the starting top. DFT calculated 6 of them and relaxed 6, with PET-MAD-S choosing the optimiser's steps. The lowest in this cell needn't be the real surface's form, nor one that it can reach.", "known_errors": "This kind's check against measurements passed for structures, and missed for energies and levels. In r²SCAN+rVV10, 25 bond lengths of adatoms on metals, Si and Ge were off by a mean 1.3% (0.03 Å), and the commonest site was right in all 30 layers, though for I on Ni(100) the lowest structure was a rebuilt one, and not the measured overlayer. It overbound H, O, Cl and I on metals by a mean 12% of the bond to the free atom (0.41 eV in 14 cases, against a mark of 8%), and by 28% in the four with a halogen. On those 14, rev-vdW-DF2 erred by 12% and RPBE by 5%. They take the lowest calculated coverage, which can be below the measured one. In r²SCAN+rVV10, eight changes of a work function, ionisation energy or electron affinity were off by a mean 38% (0.51 eV, against a mark of 25%), and 11 of 12 measured signs were right. The largest error was 87% (2.6 eV), for O on diamond, where the search found a rebuilt layer that the real surface needn't have. No binding energy was checked on a semiconductor. Against nine measured enthalpies of reactions among main-group gases, the bare electronic energies were off by a mean 2% (0.16 eV) in r²SCAN+rVV10, 8% in RPBE, 5% in rev-vdW-DF2 and 2% in HSE06. Against four of tungsten's fluorides, which also lack spin–orbit coupling, r²SCAN+rVV10 overbound by a mean 7% (0.9 eV). Removal energies haven't been checked against measurements, and aren't etch rates. They can jump by several eV between coverages, with how well the hole heals. Of about 1,600 whose remaining atoms another calculation also reached, a fifth were over 10% lower with the rest in its lowest known form. RPBE's removal energies can be far below the others'. In one test each on Si, TiN and HfO₂, relaxing the slabs in RPBE at its own volume raised them by 1, 5 and 19% (up to 0.65 eV), which closed under a fifth of that difference. A second search, twice as hard and from another seed, ended over 0.05 eV a cell above or below the first in 3 of 78 plain overlayers, and in 33 of 76 rebuilt layers. Those 33 differed by a median 3% of the mean reaction energy (0.04 eV), and four by over 10%. On the same structures and one k-point, VASP differed from our DFT code by a mean 0.7% in both 173 reaction energies (0.01 eV) and 100 removal energies (0.03 eV).", "lowest_structure_in_r²SCAN+rVV10": "The added atoms lie on the surface, and break none of its back bonds.", "reaction_energies_eV (negative is downhill)": [{"reaction": "H(surface) + HBr(g) → Br(surface) + H₂(g)", "mean_from_the_starting_surface": {"r²SCAN+rVV10": -0.89, "RPBE": -0.56, "rev-vdW-DF2": -0.88, "HSE06": -0.64}, "methods_on_its_sign": "they agree", "mean_from_1_to_3_in_the_cell": {"r²SCAN+rVV10": -0.88, "RPBE": -0.55, "rev-vdW-DF2": -0.88, "HSE06": -0.64}}, {"reaction": "H(surface) + 1/2 Br₂(g) → Br(surface) + 1/2 H₂(g)", "mean_from_the_starting_surface": {"r²SCAN+rVV10": -1.41, "RPBE": -1.03, "rev-vdW-DF2": -1.32, "HSE06": -1.19}, "methods_on_its_sign": "they agree"}], "taking_off_an_atom": {"about": "The energy to take one atom of the surface into the gas, alone or with ligands from within 5 Å. PET-MAD-S ranked up to 12 unlike atoms that have enough within that reach, mostly with only their own and the nearest others, and DFT relaxed what the easiest of those left behind. That had no further search, so each value is an upper bound on its reaction's energy in this cell. A lone atom was taken from a modified site. Bonds and moves are net changes, since a like atom can drop into the hole. Only these products were tried.", "from_this_surface": [{"leaves_as": "SiBr(g)", "its_unpaired_electrons_in_r²SCAN+rVV10": 1, "energy_eV": {"r²SCAN+rVV10": 5.72, "RPBE": 4.44, "rev-vdW-DF2": 5.23, "HSE06": 5.44}, "methods_on_the_sign": "they agree", "bonds_cut": {"Si–Si": 3}, "net_bonds_gained_by_the_rest": {"Si–Si": 2}, "its_ligands": "It had 1 of its 1 ligand already.", "atoms_tried": 5, "largest_move_of_the_rest_Å": 1.33, "doubts": ["Some of these results are doubtful; see the notes after them."], "notes_on_the_results": {"doubts": ["It has little or no gap in r²SCAN+rVV10, and the mesh was chosen for a slab with one."]}}, {"leaves_as": "SiBr₂(g)", "its_unpaired_electrons_in_r²SCAN+rVV10": 0, "energy_eV": {"r²SCAN+rVV10": 5.38, "RPBE": 3.93, "rev-vdW-DF2": 4.98, "HSE06": 4.93}, "methods_on_the_sign": "they agree", "bonds_cut": {"Si–Si": 3, "Si–H": 1, "Si–Br": 2}, "net_bonds_gained_by_the_rest": {"Si–Si": 1, "Si–H": 1}, "its_ligands": "It had none of its 2 ligands, and took 2 from other atoms.", "atoms_tried": 3, "largest_move_of_the_rest_Å": 1.98}], "from_the_starting_surface": [{"leaves_as": "SiH(g)", "its_unpaired_electrons_in_r²SCAN+rVV10": 1, "energy_eV": {"r²SCAN+rVV10": 6.34, "RPBE": 5.36, "rev-vdW-DF2": 5.85, "HSE06": 6.21}, "methods_on_the_sign": "they agree", "bonds_cut": {"Si–Si": 3}, "net_bonds_gained_by_the_rest": {"Si–Si": 2}, "its_ligands": "It had 1 of its 1 ligand already.", "atoms_tried": 2, "largest_move_of_the_rest_Å": 1.29, "doubts": ["Some of these results are doubtful; see the notes after them."], "notes_on_the_results": {"doubts": ["It has little or no gap in r²SCAN+rVV10, and the mesh was chosen for a slab with one."]}}]}, "the_modified_layer": {"about": "All in r²SCAN+rVV10, as means over each group. For the surface's own atoms, two numbers are the values before and after the modification. Bonds are judged by distance. A back bond joins two of the starting surface's atoms, other than H and terminal groups, and counts as broken once it's 25% longer or another atom has gone into it. ICOHP (more negative for a stronger covalent bond, and not a bond energy) and the bond order ICOBI come from our DFT code's own, still provisional projection, and compare only between bonds of the same elements. Bader's charges are left out where their basins are in doubt. Löwdin's depend on the projection, and show only trends.", "added_atoms": [{"atoms": "3 Br, bonded to 1 Si", "height_over_those_Å": 1.94, "Bader_charge_e": -0.69, "Löwdin_charge_e": -0.19, "Br–Si": {"length_Å": 2.256, "ICOHP_eV": -5.97, "ICOBI": 0.88}}], "lowest_and_highest_added_atom_over_the_starting_top_Å": [0.7, 0.72], "mean_distance_to_the_nearest_like_added_atom_Å": {"Br": 5.65}, "the_surface's_atoms": [{"atoms": "3 Si, bonded to 1 Br of the added atoms", "rise_Å": -0.02, "Bader_charge_e": [0.67, 0.43], "change_of_Löwdin_charge_e": 0.15, "back_bonds_an_atom": {"before": 3.0, "kept": 3.0}, "kept_back_bonds": {"to": "Si", "length_Å": [2.346, 2.345], "ICOHP_eV": [-5.56, -5.56], "ICOBI": [0.951, 0.922]}}], "broken_back_bonds_in_the_cell": 0}, "levels_eV": {"about": "The edges are the highest filled and lowest empty levels on the mesh, from the vacuum over the top face. The whole slab's are often states of its untreated back, so the upper half's take only levels with a third or more of their weight above about the starting slab's middle, and can jump by 1 eV or more as a level crosses that share. They are a thin slab's, which may be surface states, and aren't the bulk's ionisation energy or electron affinity.", "edges": {"r²SCAN+rVV10": {"before": {"whole_slab": [-4.82, -3.59], "upper_half": [-4.82, -3.59]}, "after": {"whole_slab": [-5.28, -4.06], "upper_half": [-5.28, -4.06]}}, "HSE06": {"before": {"whole_slab": [-5.05, -3.4], "upper_half": [-5.05, -3.4]}, "after": {"whole_slab": [-5.54, -3.9], "upper_half": [-5.54, -3.9]}}}, "rise_of_the_vacuum_level_over_the_held_atoms'_potential": {"r²SCAN+rVV10": 0.46, "RPBE": 0.43, "rev-vdW-DF2": 0.44, "HSE06": 0.49}}, "other_structures": {"others_that_r²SCAN+rVV10_relaxed_to_within_0.01_to_0.2_eV_a_cell": 3, "some_with_other_sites_or_bonds (which needn't be the next lowest)": [{"r²SCAN+rVV10_energy_above_this_one_eV_a_cell": 1.1, "added_atoms": "3 Br bonded to 1 Si. Broken bonds of the surface's own: 1. New ones: 1."}]}, "structure": {"about": "Relaxed in r²SCAN+rVV10, in Cartesian Å, and without its 48 deepest atoms.", "cell": [[11.531, 0.0, 0.0], [0.0, 10.872, 0.0], [0.0, 0.0, 30.0]], "added": ["Br 7.69 1.06 12.81", "Br 7.69 6.51 12.79", "Br 1.92 8.47 12.79"], "others": ["H 9.69 8.68 12.11", "H 5.69 8.68 12.11", "H 3.90 6.28 12.10", "H 11.47 6.28 12.10", "H 1.92 3.21 12.09", "H 9.66 3.21 12.08", "H 5.72 3.20 12.08", "H 0.01 0.91 12.07", "H 3.84 0.91 12.07", "Si 1.92 4.10 10.88", "Si 3.85 5.43 10.88", "Si 11.53 5.43 10.88", "Si 5.73 9.51 10.88", "Si 9.65 9.51 10.88", "Si 7.69 10.79 10.87", "Si 5.74 4.06 10.86", "Si 9.64 4.06 10.86", "Si 7.69 5.35 10.86", "Si 11.52 0.05 10.86", "Si 3.86 0.05 10.86", "Si 1.92 9.60 10.85", "Si 7.69 6.80 8.99", "Si 7.69 1.35 8.98", "Si 1.92 8.16 8.98", "Si 3.84 6.79 8.97", "Si 0.01 6.79 8.97", "Si 5.76 8.15 8.97", "Si 9.62 8.15 8.97", "Si 1.92 2.74 8.96", "Si 9.61 2.71 8.95", "Si 5.77 2.71 8.95", "Si 0.01 1.38 8.93", "Si 3.84 1.38 8.93"]}, "run_times": ["r²SCAN+rVV10 relaxation of the starting surface in our DFT code, with other functionals' single points (84 atoms): 344 s on 16 vCPUs (AMD EPYC).", "r²SCAN+rVV10 relaxations of a gas in our DFT code, with other functionals' single points, 6 runs (2 to 3 atoms): 29 to 682 s each on 8 vCPUs (AMD EPYC).", "relaxations with the treatment undone, on the learned potential PET-MAD-S (1.6): 121 s on 16 vCPUs (Intel Xeon).", "r²SCAN+rVV10 relaxations of the surfaces that products leave behind, in our DFT code, with other functionals' single points, 2 runs (81 to 82 atoms): 886 to 3,524 s each on 16 vCPUs (AMD EPYC).", "HSE06 single points in our DFT code, from r²SCAN+rVV10's states, 2 runs (82 to 84 atoms): 1,144 to 2,304 s each on 32 vCPUs (Intel Xeon).", "a look for atoms to remove, on the learned potential PET-MAD-S (1.6), 2 runs: 26 to 39 s each on 16 vCPUs (Intel Xeon).", "basin hopping on the learned potentials PET-MAD-XS and PET-MAD-S (1.6), 2 runs (84 atoms): 642 to 928 s each on 16 vCPUs (AMD EPYC).", "r²SCAN+rVV10 relaxations of a coverage's candidates in our DFT code, with other functionals' single points (84 atoms): 2,305 s on 16 vCPUs (Intel Xeon).", "relaxations with a learned potential, and not DFT, 2 runs (84 atoms): 1 s each on one shared H100."]}